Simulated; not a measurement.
{"formula": "IrO2", "space_group": "P4_2/mnm", "property": "lattice thermal conductivity", "of": {"temperature_K": 300}, "method": {"name": "the phonons' Boltzmann equation with three-phonon, four-phonon and isotope scattering but none by electrons, and wave-like tunnelling between branches, on forces from r²SCAN", "program": "The DFT code, phono3py 4.13 and FourPhonon 1.3, with our own scripts for the force constants", "known_error": "In our test on six metals, against the lattice's part in published calculations that have the electrons' scattering, three came within 15% and three were about 2 to 4 times too high, and four carbides and nitrides that we checked for their high values were 4 to 9 times too high."}, "notes": ["The conductivity is a mean over directions, for the perfect lattice as it is at 0 K, whether or not that survives to this temperature.", "The force constants were fitted to the forces in 108 randomly displaced supercells, without the long-range forces of Born charges, which need a gap.", "In r²SCAN the crystal has no gap, or one of under 0.1 eV. Heat that electrons carry, which is most of a good metal's, is left out, and so is their scattering of phonons. In our test, InAs, InSb and black phosphorus, whose calculated gaps are under 0.1 eV, came within 13% of their measured conductivities. Cu, TiC and θ-TaN came within 15% of the lattice's part in published calculations that have that scattering, but W was 4 times as high. Al was about 2 to 3.5 times as high as published even without it.", "The strongest bonds set the cubic forces' share, which says little of a loosely held atom.", "The carriers' medians are weighted by the heat that each mode carries, and that of the free path needn't be the product of the other two. These medians follow whichever modes still carry the heat, so more scattering can raise them.", "The carriers' speed along a direction is only its part that way, and the figures that name no direction are of the mean.", "Branches are counted from the lowest at each wavevector.", "The phonons' mesh has 2,057 wavevectors, and a listed mode's share of the heat is that of all its equivalent wavevectors together. The modes nearest Γ also stand for the longer waves that the mesh misses, so their shares, and those of the lowest frequencies, depend on the mesh.", "The grains' walls are taken to scatter every phonon.", "The heat capacity and the diffusivity too are the vibrations' alone.", "The supercells' electrons are smeared by 0.2 eV, which weakens any anomaly that comes from the Fermi surface.", "Wavevectors q are in the reciprocal axes of the conventional cell.", "The values leave out spin–orbit coupling."], "caution": "Some of these results are doubtful; see the notes after them.", "values": {"conductivity_W_per_m_K": 170, "conductivity_by_axis_W_per_m_K": {"a": 120, "b": 120, "c": 280}, "isotopically_pure_conductivity_W_per_m_K": 180, "conductivity_in_100_nm_grains_W_per_m_K": 58, "lattice_thermal_diffusivity_mm2_per_s": 65, "isochoric_heat_capacity_MJ_per_m3_K": 2.69, "heat_carriers": {"median_free_path_nm": 210, "median_speed_km_per_s": 3.5, "median_lifetime_ps": 51, "percent_of_heat_capacity_that_carries_half_the_heat": 6.4}, "heat_carriers_along_the_best_direction": {"median_speed_km_per_s": 3.0, "median_lifetime_ps": 48, "percent_of_heat_capacity_that_carries_half_the_heat": 4.8}, "heat_carriers_along_the_worst_direction": {"median_speed_km_per_s": 2.6, "median_lifetime_ps": 55, "percent_of_heat_capacity_that_carries_half_the_heat": 2.4}, "frequency_below_which_heat_is_carried_cm-1": {"50%": 131, "90%": 236}, "percent_of_heat_by_frequency_cm-1": {"0 to 50": 12, "50 to 100": 19, "100 to 150": 29, "150 to 200": 19, "200 to 250": 12, "250 to 300": 5, "over 300": 3}, "percent_of_heat_by_branch": {"1": 28, "2": 20, "3": 24, "4": 8, "5": 11, "6": 6, "7 to 18": 4}, "modes_that_carry_the_most_heat": [{"branch": 3, "at": "q = (1/11, 0, 0)", "equivalent_wavevectors": 4, "frequency_cm-1": 36, "speed_km_per_s": 5.3, "lifetime_ps": 460, "percent_of_heat": 1.8}, {"branch": 3, "at": "q = (1/11, 0, 1/17)", "equivalent_wavevectors": 8, "frequency_cm-1": 59, "speed_km_per_s": 6.8, "lifetime_ps": 140, "percent_of_heat": 1.5}, {"branch": 3, "at": "q = (0, 0, 1/17)", "equivalent_wavevectors": 2, "frequency_cm-1": 47, "speed_km_per_s": 7.6, "lifetime_ps": 340, "percent_of_heat": 1.2}, {"branch": 1, "at": "q = (1/11, 0, 0)", "equivalent_wavevectors": 4, "frequency_cm-1": 22, "speed_km_per_s": 3.3, "lifetime_ps": 750, "percent_of_heat": 1.1}, {"branch": 3, "at": "q = (2/11, 1/11, 2/17)", "equivalent_wavevectors": 16, "frequency_cm-1": 124, "speed_km_per_s": 6.0, "lifetime_ps": 66, "percent_of_heat": 0.8}, {"branch": 1, "at": "q = (2/11, 1/11, 1/17)", "equivalent_wavevectors": 16, "frequency_cm-1": 45, "speed_km_per_s": 3.8, "lifetime_ps": 150, "percent_of_heat": 0.8}, {"branch": 3, "at": "q = (1/11, 1/11, 1/17)", "equivalent_wavevectors": 8, "frequency_cm-1": 75, "speed_km_per_s": 6.4, "lifetime_ps": 88, "percent_of_heat": 0.8}, {"branch": 1, "at": "q = (1/11, 0, 1/17)", "equivalent_wavevectors": 8, "frequency_cm-1": 31, "speed_km_per_s": 3.4, "lifetime_ps": 280, "percent_of_heat": 0.8}], "heat_capacity_weighted_anharmonic_linewidth_percent_of_frequency": 0.26, "cubic_forces_at_classical_thermal_displacements_percent_of_harmonic": 10, "four_phonon_percent_of_heat_carrying_phonons_scattering": 4, "tunnelling_percent_of_conductivity": 0}, "structure": {"cell": {"a": 4.487, "c": 3.162}, "sites": [["Ir", "2a", 0, 0, 0], ["O", "4f", 0.3086, 0.3086, 0]], "relaxed_in": "r²SCAN", "starting_structure": "a measured one from the Crystallography Open Database"}, "ground_state": {"method": "r²SCAN", "program": "dft", "energy_above_hull_meV_per_atom": 0, "magnetic_order": "none"}, "notes_on_the_results": {"notes": ["Its phonons live so long that scattering by electrons, which is left out, may well dominate. So the conductivity may be several times too high, and fall too fast with temperature.", "The conductivity would be 5% higher without four-phonon scattering, and 10% lower in the relaxation-time approximation.", "Our own correction for the longest sound waves, which phono3py's mesh samples poorly, gives 5% of the conductivity.", "A separate calculation of its harmonic spectrum, by frozen waves, found no imaginary mode at its own wavevectors."]}, "run_times": {"this_property": ["Drawing of randomly displaced supercells: 1 s on 4 vCPUs (AMD EPYC).", "r²SCAN single point, 112 runs: from 5 s (18 atoms, 96 k-points) to 68 s (30 atoms, 150 k-points) on 16 vCPUs, summing to 30 min.", "phono3py and FourPhonon, phonon Boltzmann transport with three-phonon scattering and randomly sampled four-phonon processes, after a fit of force constants to given forces (6 atoms, 2,057 three-phonon q-points): 3.4 min on 16 vCPUs (AMD EPYC).", "Together these used 9.0 vCPU-hours."]}}